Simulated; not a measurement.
{"series": "cyclo[C(CF3)CHC(CF3)OSiO]* → SiOC(CF3)(CHC(CF3)(O))*, on the clean faces of conductors", "what_changes": "the face", "about": "These values are gathered from the members' own records, and the series may have further members that aren't given here. A pair of members is compared in the methods that have both. The methods disagree on it if two put it in opposite orders, each by more than any stated margin, and it's otherwise too close to tell if one is within that margin. Signs are counted likewise. A percentage is null where the mean size is within the margin. Agreement between methods doesn't show that they're right.", "quantities": [{"quantity": "the reaction's energy, in eV", "methods_and_checks": ["Plane-wave PAW DFT. rev-vdW-DF2 made the structures and vibrations, from starts that learned potentials proposed, and r²SCAN+rVV10, optB88-vdW and RPBE are single points on those structures. optB88-vdW is close kin to rev-vdW-DF2, so their agreement shows little, and RPBE has no dispersion, so it binds large fragments too weakly. A star marks what is adsorbed. Each fragment is alone in its cell on a clean face, where a film that grows is crowded and rough. Energies are electronic, with no zero-point energy unless they say so. Against 9 binding energies of H, O and small molecules on Ru, Rh and Ir, derived from measurements, the mean absolute error was 0.33 eV (29% of the mean size) in rev-vdW-DF2, 0.49 (43%) in r²SCAN+rVV10, 0.33 (29%) in optB88-vdW and 0.29 (25%) in RPBE. In rev-vdW-DF2, all of them were too strong. RPBE's error is mostly that of NH₃ and two alkanes, which it binds too weakly or not at all. In rev-vdW-DF2, 7 differences between them of over 0.2 eV (0.61 on average) were 25% off, and 100% had the right sign. So rev-vdW-DF2 missed our pass mark (0.2 eV and 25%, with differences under 50% off and 85% right in sign). Trends between faces are barely tested. No measured case had a halogen, a precursor or a large ligand, or was on Mo or a compound."], "members": [{"member": "Cu(111)", "rev-vdW-DF2": 0.92, "r²SCAN+rVV10": 0.73, "optB88-vdW": 0.93, "RPBE": 1.82}, {"member": "Ir(111)", "rev-vdW-DF2": 0.25, "r²SCAN+rVV10": 0.15, "optB88-vdW": 0.34, "RPBE": 0.61}, {"member": "Ir(211)", "rev-vdW-DF2": 0.0, "r²SCAN+rVV10": -0.06, "optB88-vdW": 0.05, "RPBE": 0.08}, {"member": "Rh(111)", "rev-vdW-DF2": 0.03, "r²SCAN+rVV10": -0.05, "optB88-vdW": 0.13, "RPBE": 0.41}, {"member": "Rh(211)", "rev-vdW-DF2": 0.09, "r²SCAN+rVV10": 0.04, "optB88-vdW": 0.12, "RPBE": 0.12}], "agreement": {"margin": 0.05, "all methods but RPBE": {"on_each_member's_sign": {"agree": 2, "disagree": 0, "too_close_to_tell": 3}, "on_each_pair's_order": {"agree": 8, "disagree": 0, "too_close_to_tell": 2}}, "all methods": {"on_each_member's_sign": {"agree": 2, "disagree": 1, "too_close_to_tell": 2}, "on_each_pair's_order": {"agree": 7, "disagree": 1, "too_close_to_tell": 2}}, "r²SCAN+rVV10 against rev-vdW-DF2": {"on_each_member's_sign": {"agree": 2, "disagree": 0, "too_close_to_tell": 3}, "on_each_pair's_order": {"agree": 9, "disagree": 0, "too_close_to_tell": 1}, "mean_difference": -0.096, "mean_absolute_difference_as_percent_of_the_mean_size": 37.2, "mean_absolute_difference_in_changes_between_members_as_percent_of_their_mean_size": 15.5}, "optB88-vdW against rev-vdW-DF2": {"on_each_member's_sign": {"agree": 3, "disagree": 0, "too_close_to_tell": 2}, "on_each_pair's_order": {"agree": 8, "disagree": 0, "too_close_to_tell": 2}, "mean_difference": 0.056, "mean_absolute_difference_as_percent_of_the_mean_size": 21.7, "mean_absolute_difference_in_changes_between_members_as_percent_of_their_mean_size": 11.7}, "RPBE against rev-vdW-DF2": {"on_each_member's_sign": {"agree": 3, "disagree": 0, "too_close_to_tell": 2}, "on_each_pair's_order": {"agree": 7, "disagree": 1, "too_close_to_tell": 2}, "mean_difference": 0.35, "mean_absolute_difference_as_percent_of_the_mean_size": 135.7, "mean_absolute_difference_in_changes_between_members_as_percent_of_their_mean_size": 99.0}}}, {"quantity": "the barrier, as the rise from the reactants to the highest of them, the top and the products, in eV", "methods_and_checks": ["Plane-wave PAW DFT. rev-vdW-DF2 made the structures and vibrations, from starts that learned potentials proposed, and r²SCAN+rVV10, optB88-vdW and RPBE are single points on those structures. optB88-vdW is close kin to rev-vdW-DF2, so their agreement shows little, and RPBE has no dispersion, so it binds large fragments too weakly. A star marks what is adsorbed. Each fragment is alone in its cell on a clean face, where a film that grows is crowded and rough. Energies are electronic, with no zero-point energy unless they say so. Against 15 barriers of small molecules on Ru, Rh, Ir and NiAl, derived from measurements (three are those of functionals that match molecular beams, one of them RPBE), the mean absolute error was 0.41 eV (46% of the mean size) in rev-vdW-DF2, 0.50 (55%) in r²SCAN+rVV10, 0.35 (39%) in optB88-vdW and 0.16 (18%) in RPBE. On average rev-vdW-DF2 put the 7 from the gas 0.56 eV (77%) too low, the 5 splittings on the surface 0.29 eV (31%) too low and the 3 recombinations 0.28 eV (22%) too high. In rev-vdW-DF2, 29 differences between them of over 0.2 eV (0.87 on average) were 58% off, and 86% had the right sign. So rev-vdW-DF2 missed our pass mark (0.2 eV and 25%, with differences under 50% off and 85% right in sign). RPBE met it. Trends between faces are barely tested. No measured case had a halogen, a precursor or a large ligand, or was on Mo or a silicide."], "members": [{"member": "Cu(111)", "note": "On the lowest proposed path DFT couldn't converge this step's saddle, so the barrier is only an estimate, which may be too high or too low.", "rev-vdW-DF2": 0.92, "r²SCAN+rVV10": 0.8, "optB88-vdW": 0.93, "RPBE": 1.82}, {"member": "Ir(111)", "rev-vdW-DF2": 0.49, "r²SCAN+rVV10": 0.48, "optB88-vdW": 0.6, "RPBE": 0.82}, {"member": "Ir(211)", "rev-vdW-DF2": 0.52, "r²SCAN+rVV10": 0.59, "optB88-vdW": 0.59, "RPBE": 0.39}, {"member": "Rh(111)", "rev-vdW-DF2": 0.21, "r²SCAN+rVV10": 0.18, "optB88-vdW": 0.3, "RPBE": 0.54}, {"member": "Rh(211)", "rev-vdW-DF2": 0.49, "r²SCAN+rVV10": 0.58, "optB88-vdW": 0.54, "RPBE": 0.36}], "agreement": {"margin": 0.05, "all methods but RPBE": {"on_each_member's_sign": {"agree": 5, "disagree": 0}, "on_each_pair's_order": {"agree": 7, "disagree": 1, "too_close_to_tell": 2}}, "all methods": {"on_each_member's_sign": {"agree": 5, "disagree": 0}, "on_each_pair's_order": {"agree": 5, "disagree": 4, "too_close_to_tell": 1}}, "r²SCAN+rVV10 against rev-vdW-DF2": {"on_each_member's_sign": {"agree": 5, "disagree": 0}, "on_each_pair's_order": {"agree": 7, "disagree": 0, "too_close_to_tell": 3}, "mean_difference": 0.0, "mean_absolute_difference_as_percent_of_the_mean_size": 12.2, "mean_absolute_difference_in_changes_between_members_as_percent_of_their_mean_size": 35.9}, "optB88-vdW against rev-vdW-DF2": {"on_each_member's_sign": {"agree": 5, "disagree": 0}, "on_each_pair's_order": {"agree": 7, "disagree": 0, "too_close_to_tell": 3}, "mean_difference": 0.066, "mean_absolute_difference_as_percent_of_the_mean_size": 12.5, "mean_absolute_difference_in_changes_between_members_as_percent_of_their_mean_size": 16.6}, "RPBE against rev-vdW-DF2": {"on_each_member's_sign": {"agree": 5, "disagree": 0}, "on_each_pair's_order": {"agree": 5, "disagree": 2, "too_close_to_tell": 3}, "mean_difference": 0.26, "mean_absolute_difference_as_percent_of_the_mean_size": 69.2, "mean_absolute_difference_in_changes_between_members_as_percent_of_their_mean_size": 173.8}}}]}